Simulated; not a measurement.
{"formula": "Ba2CaPt2", "space_group": "Immm", "property": "relaxed structure and formation energy", "method": {"name": "r²SCAN", "program": "our DFT code", "known_error": "On alloys and other crystals with few anions or none in our tests, it missed measured formation enthalpies by 0.05 eV per atom and volumes by 1.5% on average. Its competing phases and elements may have used any of our builds. Put on one zero, their energies agreed within 0.13 meV per atom in nine of ten, but about one magnetic run in fifty ended in another state."}, "notes": ["A learned potential took the relaxation's first steps, and DFT finished it. No distortion of lower symmetry was looked for, except any that an order of spins or orbitals brings, so the crystal may be unstable against one.", "The values with spin–orbit coupling rest on a further run, with no atom moved. All the others leave it out. In our tests on six compounds, our DFT code and VASP differed by 0.01 eV per atom on average in the coupling's effect on the formation energy.", "The hull is built from a list of measured and predicted phases of these elements, in the same method. Most of those were relaxed by a learned potential and then loosely by DFT, which in a few left the potential's cell as it was.", "In our tests the cohesive energies of 22 transition metals missed by 0.4 eV per atom on average, and a compound carries its elements' errors in proportion.", "The states at the Fermi level are averaged over about 0.1 eV.", "The formation energy is relative to bcc Ba, fcc Ca and fcc Pt.", "Our list of phases has no other structure of this formula, so none was compared."], "caution": "Some of these results are doubtful; see the notes after them.", "values": {"formation_energy_eV_per_atom": -0.738, "energy_above_hull_meV_per_atom": 101, "cohesive_energy_eV_per_atom": 4.24, "band_gap_eV": 0.0, "states_at_fermi_level_per_eV_per_atom": 0.49, "unenhanced_sommerfeld_coefficient_mJ_per_K2_per_mol_of_atoms": 1.15, "density_g_per_cm3": 7.56, "volume_Å3_per_atom": 30.96, "magnetic_order": "none", "formation_energy_with_spin_orbit_eV_per_atom": -0.688, "band_gap_with_spin_orbit_eV": 0.0, "states_at_fermi_level_with_spin_orbit_per_eV_per_atom": 0.48, "dimensions_of_bonding": 3, "is_polar": false, "nearest_neighbours_Å": {"Pt–Pt": 2.92, "Ca–Pt": 2.99, "Ba–Pt": 3.25}, "neighbours": {"Ba": "6 Pt (4 at 3.25 and 2 at 3.77 Å) and 2 Ca at 3.81 Å", "Ca": "4 Pt at 2.99 Å and 4 Ba at 3.81 Å", "Pt": "1 Pt at 2.92 Å, 2 Ca at 2.99 Å and 6 Ba (4 at 3.25 and 2 at 3.77 Å)"}, "shortest_distances_of_other_pairs_Å": {"Ba–Ba": 3.89}, "lowest_mixture_of_other_formulas": [{"formula": "Ba2Ca3Pt4", "space_group": "P2_1/c", "share_of_atoms": 0.6, "formation_energy_eV_per_atom": -0.916, "structure_is_from": "Alexandria"}, {"formula": "Ba2Pt", "space_group": "R-3m", "share_of_atoms": 0.4, "formation_energy_eV_per_atom": -0.723, "structure_is_from": "Alexandria"}], "energy_above_that_mixture_meV_per_atom": 101}, "structure": {"cell": {"a": 4.307, "b": 7.058, "c": 10.185}, "sites": [["Ba", "4i", 0, 0, 0.3091], ["Ca", "2b", 0, 0.5, 0.5], ["Pt", "4g", 0, 0.2931, 0]], "relaxed_in": "r²SCAN", "before_relaxation": {"source": "a calculated one from the Alexandria database", "space_group": "Immm", "cell": {"a": 4.383, "b": 7.044, "c": 10.225}, "sites": [["Ba", "4i", 0, 0, 0.3067], ["Ca", "2b", 0, 0.5, 0.5], ["Pt", "4g", 0, 0.2914, 0]]}}, "notes_on_the_results": {"notes": ["In a separate calculation of its elastic constants at 0 K, a strain lowered the structure's energy, so it came out mechanically unstable. These values are for it undistorted.", "No lower state came from starting with parallel or opposed spins."]}, "run_times": {"relaxation_and_ground_state": ["The learned potential PET-MAD, first guess at the structure, which DFT may not use (5 atoms): 13 s on 4 vCPUs (Intel Xeon).", "Our DFT code, r²SCAN single point, 9 runs: from 6 s (5 atoms, 256 k-points, light settings) to 26 s (10 atoms, 128 k-points, spin-polarised, light settings) on 4 vCPUs (AMD EPYC), summing to 2.3 min.", "Our DFT code, r²SCAN single point, 2 runs (10 atoms, 128 k-points, spin-polarised, light settings): 14 to 25 s each on 16 vCPUs (Intel Xeon).", "Our DFT code, r²SCAN relaxation (5 atoms, 288 k-points, 6 steps): 15 s on 4 vCPUs (AMD EPYC).", "Our DFT code, r²SCAN single point with band energies (5 atoms, 288 k-points, bands at 244 k-points): 20 s on 4 vCPUs (AMD EPYC).", "Our DFT code, r²SCAN single point with density of states (5 atoms, 135 k-points, 1,080-point k-mesh for the density of states): 18 s on 4 vCPUs (AMD EPYC).", "Our DFT code, r²SCAN+SOC single point with density of states (5 atoms, 135 k-points, 1,080-point k-mesh for the density of states): 15 s on 16 vCPUs (AMD EPYC).", "Together these used 28 vCPU-minutes."]}}